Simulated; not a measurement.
{"formula": "Ni11Ge2Te4", "space_group": "P4mm", "property": "relaxed structure and formation energy", "method": {"name": "r²SCAN+rVV10", "program": "dft", "known_error": "On layered crystals in our tests, it missed measured formation enthalpies by 0.08 eV per atom and volumes by 1.9% on average. Its competing phases and elements may have used any of our builds. Put on one zero, their energies agreed within 0.13 meV per atom in nine of ten, but about one magnetic run in fifty ended in another state."}, "notes": ["A learned potential took the relaxation's first steps, and DFT finished it. No distortion of lower symmetry was looked for, except any that an order of spins or orbitals brings, so the crystal may be unstable against one.", "The values with spin–orbit coupling rest on a further run, with no atom moved and the spins started along c. All the others leave it out.", "The hull is built from a list of measured and predicted phases of these elements, in the same method. Most of those were relaxed by a learned potential and then loosely by DFT, which in a few left the potential's cell as it was.", "In our tests the cohesive energies of 22 transition metals missed by 0.4 eV per atom on average, and a compound carries its elements' errors in proportion.", "The states at the Fermi level are averaged over about 0.1 eV.", "A label such as Ni1 counts that element's sites, in the structure's order.", "The formation energy is relative to ferromagnetic fcc Ni, diamond Ge and trigonal Te.", "Our list of phases has no other structure of this formula, so none was compared.", "The relaxed crystal is itself among the listed phases, one from the Materials Project."], "caution": "Some of these results are doubtful; see the notes after them.", "values": {"formation_energy_eV_per_atom": -0.217, "energy_above_hull_meV_per_atom": 22, "cohesive_energy_eV_per_atom": 4.46, "band_gap_eV": 0.0, "states_at_fermi_level_per_eV_per_atom": 0.51, "unenhanced_sommerfeld_coefficient_mJ_per_K2_per_mol_of_atoms": 1.2, "density_g_per_cm3": 8.45, "volume_Å3_per_atom": 15.05, "magnetic_order": "ferrimagnetic", "kind_of_order_is_decided_in_this_method": false, "net_moment_μB_per_formula_unit": 0.39, "formation_energy_with_spin_orbit_eV_per_atom": -0.213, "band_gap_with_spin_orbit_eV": 0.0, "states_at_fermi_level_with_spin_orbit_per_eV_per_atom": 0.51, "dimensions_of_bonding": 2, "is_polar": true, "nearest_neighbours_Å": {"Ni–Ge": 2.46, "Ni–Ni": 2.46, "Ni–Te": 2.47}, "neighbours": {"Ni1 and Ni3": "8 Ni at 2.46 to 2.48 Å and 4 Ge at 2.60 Å [cuboctahedron]", "Ni2": "5 Te (1 at 2.50 and 4 at 2.60 Å) and 4 Ni at 2.69 Å", "Ni4, Ni6 and Ni7": "2 Ge at 2.47 to 2.48 Å, 6 Ni at 2.46 to 2.60 Å and 2 Te at 2.47 to 2.49 Å", "Ni5": "2 Ge at 2.46 Å, 8 Ni (2 at 2.48, 4 at 2.60 and 2 at 2.69 Å) and 2 Te at 2.56 Å", "Ge1 and Ge2": "12 Ni at 2.46 to 2.60 Å [cuboctahedron]", "Te1": "5 Ni (4 at 2.47 and 1 at 2.50 Å)", "Te2 and Te4": "4 Ni at 2.49 Å", "Te3": "8 Ni (4 at 2.56 and 4 at 2.60 Å)"}, "shortest_distances_of_other_pairs_Å": {"Ge–Ge": 3.67}, "lowest_mixture_of_other_formulas": [{"formula": "Ni5GeTe2", "space_group": "I4/mmm", "share_of_atoms": 0.941, "formation_energy_eV_per_atom": -0.255, "structure_is_by_analogy": true}, {"formula": "Ni", "share_of_atoms": 0.059}], "energy_above_that_mixture_meV_per_atom": 22}, "structure": {"cell": {"a": 3.672, "c": 18.973}, "sites": [["Ni", "1a", 0, 0, 0], ["Ni", "1a", 0, 0, 0.3057], ["Ni", "1b", 0.5, 0.5, 0.4966], ["Ni", "2c", 0.5, 0, 0.0869], ["Ni", "2c", 0.5, 0, 0.409], ["Ni", "2c", 0.5, 0, 0.5834], ["Ni", "2c", 0.5, 0, 0.9133], ["Ge", "1a", 0, 0, 0.4954], ["Ge", "1b", 0.5, 0.5, 0.0001], ["Te", "1a", 0, 0, 0.174], ["Te", "1a", 0, 0, 0.8249], ["Te", "1b", 0.5, 0.5, 0.3152], ["Te", "1b", 0.5, 0.5, 0.6719]], "relaxed_in": "r²SCAN+rVV10", "before_relaxation": {"source": "a calculated one from the Materials Project", "space_group": "P4mm", "cell": {"a": 3.704, "c": 19.048}, "sites": [["Ni", "1a", 0, 0, 0], ["Ni", "1a", 0, 0, 0.309], ["Ni", "1b", 0.5, 0.5, 0.5009], ["Ni", "2c", 0.5, 0, 0.0891], ["Ni", "2c", 0.5, 0, 0.4126], ["Ni", "2c", 0.5, 0, 0.5889], ["Ni", "2c", 0.5, 0, 0.9113], ["Ge", "1a", 0, 0, 0.5003], ["Ge", "1b", 0.5, 0.5, 0], ["Te", "1a", 0, 0, 0.1773], ["Te", "1a", 0, 0, 0.8219], ["Te", "1b", 0.5, 0.5, 0.3171], ["Te", "1b", 0.5, 0.5, 0.678]]}}, "notes_on_the_results": {"notes": ["Through their 2 to 5 Te, Ni2 and Ni4 to Ni7 each share edges with 0 to 8 Ni, and corners with 6 to 16 Ni (Ni–Te–Ni 61 to 172°). That count leaves out Ge.", "The strongest bonds, judged by their lengths, form layers, and the shortest contact between those is Te–Te at 3.90 Å.", "The magnetic order is undecided, since the lowest states are too close to rank with confidence. DFT often gives a metal weak moments that the real one lacks, so this one's may not be real."]}, "run_times": {"relaxation_and_ground_state": ["r²SCAN+rVV10 single point, 4 runs (spin-polarised): from 4 s (17 atoms, 36 k-points) to 11 s (34 atoms, 128 k-points, light settings) on one H100 GPU, summing to 29 s.", "r²SCAN+rVV10 single point, 5 runs (light settings): from 36 s (17 atoms, 256 k-points) to 14 min (34 atoms, 128 k-points, spin-polarised) on 4 vCPUs, summing to 33 min.", "r²SCAN+rVV10 single point, 2 runs (68 atoms, 64 k-points, spin-polarised, light settings): 3.0 to 5.3 min each on 16 vCPUs.", "r²SCAN+rVV10 relaxation, 2 runs (17 atoms): 90 s (392 k-points, 4 steps) and 2.8 min (144 k-points, spin-polarised, 6 steps) on 4 vCPUs.", "r²SCAN+rVV10 relaxation (17 atoms, 392 k-points, spin-polarised, 5 steps): 5.7 min on 16 vCPUs (AMD EPYC).", "r²SCAN+rVV10 relaxation (34 atoms, 196 k-points, spin-polarised, 4 steps): 11 s on one H100 GPU.", "r²SCAN+rVV10 single point with band energies (17 atoms, 392 k-points, bands at 102 k-points, spin-polarised): 76 s on 16 vCPUs (AMD EPYC).", "r²SCAN+rVV10 single point with density of states (17 atoms, 98 k-points, 784-point k-mesh for the density of states, spin-polarised): 6 s on one H100 GPU.", "r²SCAN+rVV10+SOC single point with density of states (17 atoms, 98 k-points, 784-point k-mesh for the density of states): 7 s on one H100 GPU.", "Together these used 6.6 vCPU-hours and 53 s of an H100."]}}